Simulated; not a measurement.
{"formula": "AlRhO3", "space_group": "P6_3/mmc", "property": "surface energy and band edges", "of": {"face": "(1 0 -1 0)", "termination": "AlO2, with Rh2O2 at 0.90 Å beneath it as cut"}, "method": {"name": "r²SCAN on a slab, with HSE06 for the band edges that are marked so", "program": "dft", "known_error": "In our tests on ten faces, ionisation energies were on average 0.4 eV off in HSE06 and 0.8 in r²SCAN, and up to 1.1 and 1.7 too low (MgO), and seven faces' affinities 0.3 and 0.4 eV off on average, and up to 0.9 and 1.2; the surface energy is untested."}, "notes": ["The band edges are the crystal's own, and leave out the face's states in the gap.", "The cut breaks 10.9 Rh–O (2.06 Å) and 5.5 Al–O (1.80 Å) bonds per nm², for the two new faces together.", "The slab is bare and stoichiometric. A learned potential (PET-OMat) chose its cut and starting positions, from which r²SCAN relaxed it, with its middle held. A reconstruction may have been missed.", "The remaining notes are on the crystal's structure and ground state.", "In our tests on compounds of Rh, Ir, Pd, Pt or Au with oxygen or a halogen, the gap in r²SCAN was typically 30 to 50% narrower than HSE06's, which may itself be too wide."], "caution": "Some of these results are doubtful; see the notes after them.", "structure": {"cell": {"a": 3.116, "c": 11.757}, "sites": [["Al", "2c", "1/3", "2/3", 0.25], ["Rh", "2a", 0, 0, 0], ["O", "2b", 0, 0, 0.25], ["O", "4f", "1/3", "2/3", 0.0861]], "relaxed_in": "r²SCAN", "starting_structure": "a calculated one from the Materials Project", "slab": {"atoms": 60, "thickness_A": 16.2, "surface_cell": {"a": 3.12, "b": 11.76, "gamma": 90.0}}}, "values": {"surface_energy_J_per_m2": 1.98, "ionisation_energy_eV": 5.43, "electron_affinity_eV": 3.2, "ionisation_energy_hse06_eV": 6.41, "electron_affinity_hse06_eV": 2.56, "gap_at_face_eV": 1.1, "empty_surface_states_below_conduction_bottom_eV": 1.13, "tensile_surface_stress_averaged_over_directions_N_per_m": 0.8, "outer_atoms_move_out_from_slab_middle_A": {"Al": -0.23, "O": 0.04}}, "ground_state": {"method": "r²SCAN", "program": "dft", "energy_above_hull_meV_per_atom": 39, "magnetic_order": "none"}, "notes_on_the_results": {"notes": ["The surface stress isn't converged with thickness: a thinner slab gives 0.5 N/m.", "The remaining notes are on the crystal's structure and ground state.", "The crystal lies 39 meV per atom above another structure of this formula, one from our own calculations in space group P6_3/mmc too but with its atoms arranged differently."]}, "run_times": {"this_property": ["The learned potential PET-OMat, first guess at the structure, which DFT may not use (10 atoms): 9 s on 4 vCPUs (AMD EPYC).", "The learned potential PET-OMat, screening and relaxations of candidate slabs, 3 runs (at most 128 atoms): from 58 s (1 face) to 5.3 min (13 faces) on 16 vCPUs, summing to 8.4 min.", "r²SCAN single point, 8 runs: from 6 s (10 atoms, 147 k-points) to 2.2 min (10 atoms, 2,250 k-points) on 4 vCPUs (Intel Xeon), summing to 5.9 min.", "r²SCAN single point, 7 runs (cell with vacuum): from 16 s (80 atoms, 6 k-points) to 5.4 min (60 atoms, 90 k-points) on 16 vCPUs (Intel Xeon), summing to 11 min.", "r²SCAN single point, 5 runs: from 10 s (10 atoms, 1,944 k-points) to 19 s (20 atoms, 28 k-points, cell with vacuum) on 4 vCPUs, summing to 67 s.", "r²SCAN relaxation in a fixed cell, 5 runs (cell with vacuum): from 14 s (40 atoms, 18 k-points, 5 steps) to 2.2 min (120 atoms, 8 k-points, 7 steps) on 16 vCPUs (Intel Xeon), summing to 5.0 min.", "r²SCAN single point with band energies, 3 runs (cell with vacuum): from 37 s (40 atoms, 28 k-points, bands at 37 k-points) to 2.3 min (120 atoms, 15 k-points, bands at 17 k-points) on 16 vCPUs (Intel Xeon), summing to 4.0 min.", "r²SCAN single point with band energies, 2 runs (10 atoms, bands at 1 k-point): 7 s (128 k-points) and 7 s (98 k-points) on 4 vCPUs (Intel Xeon).", "HSE06 single point with band energies (10 atoms, 128 k-points, bands at 6 k-points): 13 s on 16 vCPUs (Intel Xeon).", "HSE06 single point, 3 runs (cell with vacuum): from 29 s (20 atoms, 12 k-points) to 3.1 min (80 atoms, 6 k-points) on 16 vCPUs (Intel Xeon), summing to 4.9 min.", "r²SCAN relaxation in a fixed cell (20 atoms, 18 k-points, cell with vacuum, 5 steps): 17 s on 4 vCPUs (AMD EPYC).", "Together these used 9.5 vCPU-hours.", "These runs were for 5 cuts of its faces together."]}}